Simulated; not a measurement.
{"formula": "Rb8Ni3O8", "space_group": "C2/m", "property": "magnetic ground state among collinear orders", "method": {"name": "r²SCAN+U (U = 2.4 eV on Ni)", "program": "dft", "known_error": "On oxides and halides with a U in our tests, it told rightly whether a magnet has a net moment or is an antiferromagnet in 158 of 184, missed measured ordered moments by 0.3 μB on average, and gave an order to 10 of 11 that really have none. Its competing phases and elements may have used any of our builds. Put on one zero, their energies agreed within 0.13 meV per atom in nine of ten, but about one magnetic run in fifty ended in another state."}, "notes": ["The moments are spins alone, and a site's is that within a sphere whose radius is about 0.4 of its atom's shortest bond.", "A label such as Ni1 counts that element's sites, in the structure's order.", "In our tests on oxides, the gap in r²SCAN with a U missed measured ones by 0.5 eV on average, and was about as often too wide as too narrow."], "caution": "Some of these results are doubtful; see the notes after them.", "values": {"magnetic_order": "antiferromagnetic", "kind_of_order_is_decided_in_this_method": true, "net_moment_μB_per_formula_unit": 0.0, "site_moments_μB": {"Ni1": [1.33, -1.33], "Ni2": [1.71, -1.71], "O1": [0.28, -0.28], "O2": [0.36, -0.36], "O3": [0.39, -0.39], "O4": [0.27, -0.27]}, "list_of_orders": [{"order": "the ground state's order (spins opposed in half of the Ni2–Ni2 pairs at 5.44 Å, half at 5.49 Å, none of the Ni1–Ni2 pairs at 5.97 Å and all of the Ni2–Ni2 pairs at 7.29 Å)", "energy_meV_per_magnetic_atom": -0.7}, {"order": "spins opposed in half of the Ni2–Ni2 pairs at 5.44 Å, half at 5.49 Å, none of the Ni1–Ni2 pairs at 5.97 Å and none of the Ni2–Ni2 pairs at 7.29 Å", "energy_meV_per_magnetic_atom": -0.2}, {"order": "spins opposed in half of the Ni2–Ni2 pairs at 5.44 Å, half at 5.49 Å, all of the Ni1–Ni2 pairs at 5.97 Å and all of the Ni2–Ni2 pairs at 7.29 Å", "energy_meV_per_magnetic_atom": -0.2}, {"order": "parallel spins", "energy_meV_per_magnetic_atom": 0}, {"order": "spins opposed in all of the Ni2–Ni2 pairs at 5.44 Å, none at 5.49 Å, none of the Ni1–Ni2 pairs at 5.97 Å and all of the Ni2–Ni2 pairs at 7.29 Å", "energy_meV_per_magnetic_atom": 0.3}]}, "structure": {"cell": {"a": 19.955, "b": 5.694, "c": 8.078, "beta": 107.04}, "sites": [["Rb", "4i", 0.1058, 0, 0.4576], ["Rb", "4i", 0.1687, 0, 0.9644], ["Rb", "4i", 0.304, 0, 0.7011], ["Rb", "4i", 0.4751, 0, 0.2595], ["Ni", "2a", 0, 0, 0], ["Ni", "4i", 0.3114, 0, 0.2922], ["O", "4i", 0.0191, 0, 0.8099], ["O", "4i", 0.2299, 0, 0.334], ["O", "4i", 0.3245, 0, 0.0887], ["O", "4i", 0.3885, 0, 0.4794]], "relaxed_in": "r²SCAN+U (U = 2.4 eV on Ni)", "starting_structure": "a calculated one from the Alexandria database"}, "ground_state": {"method": "r²SCAN+U", "program": "dft", "energy_above_hull_meV_per_atom": 25}, "notes_on_the_results": {"notes": ["By their coarse meshes of k-points, the list's energies can be several meV off.", "Spins are opposed in half of the Ni2–Ni2 pairs at 5.44 Å and in half at 5.49 Å. The spins form (110) layers 1.7 to 2.1 Å apart, three up and three down.", "This is the lowest state found from 16 collinear starts. The list's distances and energies, per Ni, are from rougher runs with fewer k-points, on the structure relaxed from parallel spins. With the full k-points, and relaxed only where that promised a gain, this state lies 0.7 meV per Ni below parallel spins. Relaxing this order promised next to no gain, so its structure is the one to which the parallel start relaxed. The list leaves out further states, from +0.1 up.", "The electrons with a U may settle in several states, and this is the lowest that a search found in this cell."]}}